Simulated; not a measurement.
{"formula": "Zn2SeS", "space_group": "R3m", "property": "elastic stiffness", "method": {"name": "r²SCAN, from the stresses under strains of about 1% with the atoms relaxed, at 0 K", "program": "dft", "known_error": "In our tests of r²SCAN on semiconductors and insulators without moments, the bulk modulus was typically 6% from the measured one (167 crystals), and the shear modulus 4%, mostly too high (57)."}, "notes": ["The constants are the independent ones, in Voigt's notation, with x along a and y in the plane of a and b.", "The first three moduli are a polycrystal's, as Hill's means of Reuss's and Voigt's bounds, and they give the sound speeds and the Debye temperature. The hydrostatic bulk modulus is a single crystal's, in the limit of zero pressure. The minimum conductivity is Cahill's estimate of what vibrations alone would carry in the same solid fully disordered, at high temperature, and isn't the crystal's.", "An elastically stable crystal can still have unstable vibrations.", "The remaining notes are on the crystal's structure and ground state.", "The gap in r²SCAN is typically 20 to 30% too narrow, by our tests."], "structure": {"cell": {"a": 3.908, "c": 19.163}, "sites": [["Zn", "3a", 0, 0, 0], ["Zn", "3a", 0, 0, 0.4926], ["Se", "3a", 0, 0, 0.6207], ["S", "3a", 0, 0, 0.1216]], "relaxed_in": "r²SCAN", "starting_structure": "a calculated one from the Materials Project"}, "values": {"bulk_modulus_GPa": 71.1, "shear_modulus_GPa": 32.6, "young_modulus_GPa": 84.9, "poisson_ratio": 0.3, "elastically_stable": true, "elastic_constants_GPa": {"C11": 123, "C12": 48.8, "C13": 41.0, "C33": 133, "C44": 28.3, "C14": -11.9}, "density_g_per_cm3": 4.75, "hydrostatic_bulk_modulus_GPa": 71.1, "bulk_modulus_bounds_GPa": [71.1, 71.1], "shear_modulus_bounds_GPa": [30.1, 35.2], "universal_anisotropy_index": 0.85, "bulk_over_shear_modulus": 2.18, "young_moduli_along_x_y_z_GPa": [89.0, 89.0, 113], "linear_compressibilities_along_x_y_z_per_TPa": [4.72, 4.72, 4.62], "longitudinal_sound_speed_km_per_s": 4.91, "transverse_sound_speed_km_per_s": 2.62, "mean_sound_speed_km_per_s": 2.93, "debye_temperature_K": 315, "minimum_lattice_thermal_conductivity_W_per_m_K": 0.74}, "ground_state": {"method": "r²SCAN", "program": "dft", "energy_above_hull_meV_per_atom": 13, "magnetic_order": "none"}, "run_times": {"this_property": ["r²SCAN relaxation in a fixed cell for the elastic constants, 4 runs (4 atoms, 256 k-points, 4 steps): 17 to 21 s each on 4 vCPUs, summing to 77 s."]}}